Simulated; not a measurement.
{"formula": "RbInS2", "space_group": "C2/c", "property": "relaxed structure and ground state", "method": {"name": "revPBE", "program": "dft", "in_general": "The crystal is relaxed with density functional theory in a plane-wave PAW code, using revPBE, a GGA functional, with spin. DFT starts from a learned potential's guess (PET-MAD or PET-OMat) where that lies near the starting structure, and from the starting structure too where the guess goes far. A few collinear magnetic orders are tried wherever a moment survives, and the relaxation keeps the starting symmetry unless such an order lowers it. All this is at 0 K, for perfectly ordered crystals, without zero-point energy, spin–orbit coupling, a Hubbard U or long-range dispersion forces."}, "structure": {"cell": {"a": 11.496, "b": 11.495, "c": 16.171, "beta": 100.24}, "sites": [["Rb", "8f", 0.0349, 0.1877, 0.3883], ["Rb", "8f", 0.2151, 0.4379, 0.112], ["In", "8f", 0.1015, 0.1891, 0.6619], ["In", "8f", 0.1454, 0.436, 0.8384], ["S", "4e", 0, 0.4323, 0.25], ["S", "4e", 0, 0.9428, 0.25], ["S", "8f", 0.0455, 0.3126, 0.9337], ["S", "8f", 0.205, 0.0629, 0.5697], ["S", "8f", 0.2447, 0.1875, 0.2496]], "relaxed_in": "revPBE", "starting_structure": "a measured one from the Crystallography Open Database", "before_relaxation": {"space_group": "C2/c", "cell": {"a": 11.065, "b": 11.064, "c": 15.58, "beta": 100.24}, "sites": [["Rb", "8f", 0.0349, 0.1875, 0.3878], ["Rb", "8f", 0.2155, 0.4381, 0.1122], ["In", "8f", 0.1018, 0.1883, 0.6598], ["In", "8f", 0.1467, 0.4367, 0.8404], ["S", "4e", 0, 0.4285, 0.25], ["S", "4e", 0, 0.9464, 0.25], ["S", "8f", 0.0467, 0.3128, 0.938], ["S", "8f", 0.2034, 0.0625, 0.5638], ["S", "8f", 0.2412, 0.1878, 0.2498]]}}, "values": {"volume_Å3_per_atom": 32.86, "density_g_per_cm3": 3.34, "formation_energy_eV_per_atom": -0.932, "band_gap_eV": 2.09, "least_direct_gap_eV": 2.1, "magnetic_order": "none"}, "measured": ["Measured at an unlisted temperature: a = 11.065 Å, b = 11.064 Å, c = 15.580 Å and β = 100.24° (Huang et al., Journal of Solid State Chemistry 178, 2128, 2005; COD 1535651). The relaxed volume is 12.0% larger. In the measured cell, the relaxed fractional coordinates put every atom within 0.10 Å of its measured place."], "notes_on_the_results": {"notes": ["Relaxed RbInS₂: space group C2/c, 32 atoms in the primitive cell, 32.86 Å³ per atom, 3.34 g/cm³", "Neighbours: Rb1 has 8 S (6 at 3.48 to 3.57 and 2 at 4.11 to 4.13 Å) and 2 Rb at 4.06 and 4.07 Å. Rb2 has 8 S (6 at 3.49 to 3.62 and 2 at 4.12 to 4.14 Å), 2 Rb at 4.06 and 4.07 Å and 2 In at 4.15 Å. In1 and In2 have 4 S at 2.51 to 2.53 Å [InS₄ tetrahedron]. S1, S2 and S5 have 2 In at 2.51 Å (106° apart) and 4 Rb at 3.57 to 3.62 Å. S3 and S4 have 2 In at 2.52 to 2.53 Å (106 to 109° apart) and 4 Rb (2 at 3.48 to 3.54 and 2 at 4.11 to 4.14 Å). The shortest In–In distance is 3.99 Å.", "Formation energy: −0.932 eV per atom, from bcc Rb (space group Im-3m), tetragonal In (space group I4/mmm) and orthorhombic S₈ (space group Fddd).", "Magnetism: no moments survive from a start with parallel spins.", "Band gap (revPBE): 2.09 eV, indirect, from a point near k = (0.15, 0.15, 0.04) to Γ. At their nearest, the two edges' k-points lie 0.12 Å⁻¹ apart. The least direct gap is 2.10 eV, at Γ. Here k is in the reciprocal axes of the conventional cell."]}, "run_times": {"this_calculation": ["The learned potential PET-MAD, first guess at the structure, which DFT may not use (32 atoms): 13 s on 4 vCPUs (AMD EPYC).", "revPBE single point (32 atoms, 12 k-points, spin-polarised): 28 s on 4 vCPUs (AMD EPYC).", "revPBE single point (32 atoms, 48 k-points): 12 s on 16 vCPUs (AMD EPYC).", "revPBE relaxation (32 atoms, 12 k-points, 5 steps): 8 s on 16 vCPUs (AMD EPYC).", "revPBE single point with band energies, 3 runs (32 atoms, 12 k-points): from 11 s (bands at 20 k-points) to 14 s (bands at 37 k-points) on 16 vCPUs (AMD EPYC), summing to 37 s.", "Together these used 18 vCPU-minutes."]}}